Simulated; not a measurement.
{"formula": "Tl4OIBr", "space_group": "P2_1/m", "property": "electric field gradients and quadrupole couplings", "method": {"name": "r²SCAN+rVV10", "program": "dft", "known_error": "In our tests on 74 crystals, 83 quadrupole couplings of various elements lay typically 10% from the measured ones, and within 25% four times in five, though small ones can be far off."}, "notes": ["The gradients are for atoms at rest. Vzz is the tensor's principal value of largest size. A coupling is the size of eQVzz/h, for the isotope's tabulated quadrupole moment Q (Stone, IAEA, INDC(NDS)-0833, 2021). A site's number counts its element's sites in the structure's order.", "Spin–orbit coupling is left out, which can move the gradients at and beside Tl and I. In our tests it moved some heavy elements' by next to nothing, and Bi's in Bi₂Se₃ by over half.", "We haven't compared a gradient at Tl1, Tl2 and Tl3 with measurement, so the known error doesn't cover it.", "The remaining notes are on the crystal's structure and ground state.", "The gap in r²SCAN+rVV10 is typically 20 to 30% too narrow, by our tests.", "With spin–orbit coupling a gap in r²SCAN+rVV10 is usually too narrow, so it needn't be nearer the real one than the gap without."], "caution": "Some of these results are doubtful; see the notes after them.", "structure": {"cell": {"a": 6.538, "b": 6.988, "c": 9.861, "beta": 103.63}, "sites": [["Tl", "2e", 0.1944, 0.25, 0.3385], ["Tl", "2e", 0.7875, 0.25, 0.966], ["Tl", "4f", 0.3391, 0.0018, 0.7199], ["O", "2e", 0.8534, 0.25, 0.2113], ["I", "2e", 0.8731, 0.25, 0.5954], ["Br", "2e", 0.2947, 0.25, 0.0134]], "relaxed_in": "r²SCAN+rVV10", "starting_structure": "a calculated one from the Alexandria database"}, "values": {"sites": {"Tl1": {"Vzz_1e21_V_per_m2": -49.5, "asymmetry": 0.04}, "Tl2": {"Vzz_1e21_V_per_m2": -40.2, "asymmetry": 0.29}, "Tl3": {"Vzz_1e21_V_per_m2": -40.5, "asymmetry": 0.06}, "O": {"Vzz_1e21_V_per_m2": -0.88, "asymmetry": 0.95, "isotope": "17O", "quadrupole_coupling_size_MHz": 0.547, "highest_NQR_line_MHz": 0.146}, "I": {"Vzz_1e21_V_per_m2": -8.11, "asymmetry": 0.41, "isotope": "127I", "quadrupole_coupling_size_MHz": 135, "highest_NQR_line_MHz": 39.3}, "Br": {"Vzz_1e21_V_per_m2": -2.65, "asymmetry": 0.28, "Vzz_axis": "at 33° to its shortest bond (to Tl)", "isotope": "79Br", "quadrupole_coupling_size_MHz": 19.7, "highest_NQR_line_MHz": 10.0}}}, "ground_state": {"method": "r²SCAN+rVV10", "program": "dft", "energy_above_hull_meV_per_atom": 12, "magnetic_order": "none"}, "notes_on_the_results": {"notes": ["By Löwdin's projections, Br's p orbital along the axis of Vzz holds 1.79 electrons, and the two across it 1.77 each on average. These counts move charge from anions to cations, so they compare only between sites with like neighbours, and to about 0.03 electron. In our tests an imbalance of under 0.2 electron followed the gradient poorly.", "Where the asymmetry is near 1, Vzz's sign and axis say little."]}, "run_times": {"this_property": ["r²SCAN+rVV10 single point with electric field gradients (14 atoms, 90 k-points): 25 s on 16 vCPUs (Intel Xeon).", "r²SCAN+rVV10 single point (14 atoms, 90 k-points): 25 s on 16 vCPUs (Intel Xeon).", "Together these used 13 vCPU-minutes."]}}